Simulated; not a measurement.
{"formula": "ZrTiNi2", "space_group": "Amm2", "property": "relaxed structure and formation energy", "method": {"name": "r²SCAN", "program": "dft", "known_error": "On alloys and other crystals with few anions or none in our tests, it missed measured formation enthalpies by 0.05 eV per atom and volumes by 1.5% on average. Its competing phases and elements may have used any of our builds. Put on one zero, their energies agreed within 0.13 meV per atom in nine of ten, but about one magnetic run in fifty ended in another state."}, "notes": ["A learned potential took the relaxation's first steps, and DFT finished it. No distortion of lower symmetry was looked for, except any that an order of spins or orbitals brings, so the crystal may be unstable against one.", "The hull is built from a list of measured and predicted phases of these elements, in the same method. Most of those were relaxed by a learned potential and then loosely by DFT, which in a few left the potential's cell as it was.", "In our tests the cohesive energies of 22 transition metals missed by 0.4 eV per atom on average, and a compound carries its elements' errors in proportion.", "The states at the Fermi level are averaged over about 0.1 eV.", "A label such as Ni1 counts that element's sites, in the structure's order.", "The formation energy is relative to ω-Zr (lower in r²SCAN than its usual form), ω-Ti (lower in r²SCAN than its usual form) and ferromagnetic fcc Ni.", "The relaxed crystal is itself among the listed phases, one from the Materials Project."], "caution": "Some of these results are doubtful; see the notes after them.", "values": {"formation_energy_eV_per_atom": -0.389, "energy_above_hull_meV_per_atom": 39, "cohesive_energy_eV_per_atom": 5.31, "band_gap_eV": 0.0, "states_at_fermi_level_per_eV_per_atom": 0.55, "unenhanced_sommerfeld_coefficient_mJ_per_K2_per_mol_of_atoms": 1.3, "density_g_per_cm3": 7.05, "volume_Å3_per_atom": 15.1, "magnetic_order": "none", "dimensions_of_bonding": 3, "is_polar": true, "nearest_neighbours_Å": {"Ni–Ni": 2.57, "Ti–Ni": 2.57, "Zr–Ni": 2.61}, "neighbours": {"Zr": "7 Ni (4 at 2.61, 1 at 2.63 and 2 at 2.73 Å), 2 Zr at 3.11 Å and 6 Ti (4 at 3.32 and 2 at 3.37 Å)", "Ti": "7 Ni (4 at 2.57, 2 at 2.60 and 1 at 2.78 Å), 2 Ti at 3.11 Å and 6 Zr (4 at 3.32 and 2 at 3.37 Å)", "Ni1": "2 Ni at 2.57 Å, 4 Ti at 2.57 Å and 3 Zr (1 at 2.63 and 2 at 2.73 Å)", "Ni2": "4 Ni (2 at 2.57 and 2 at 3.11 Å), 3 Ti (2 at 2.60 and 1 at 2.78 Å) and 4 Zr at 2.61 Å"}, "lowest_mixture_of_other_formulas": [{"formula": "TiNi", "space_group": "Cmcm", "share_of_atoms": 0.5, "formation_energy_eV_per_atom": -0.4, "structure_is_from": "the Materials Project"}, {"formula": "ZrNi", "space_group": "Cmcm", "share_of_atoms": 0.5, "formation_energy_eV_per_atom": -0.456, "structure_is_from": "the Materials Project"}], "energy_above_that_mixture_meV_per_atom": 39}, "structure": {"cell": {"a": 3.992, "b": 3.106, "c": 9.745}, "sites": [["Zr", "2a", 0, 0, 0], ["Ti", "2b", 0.5, 0, 0.279], ["Ni", "2a", 0, 0, 0.7299], ["Ni", "2b", 0.5, 0, 0.5644]], "relaxed_in": "r²SCAN", "before_relaxation": {"source": "a calculated one from the Materials Project", "space_group": "Amm2", "cell": {"a": 4.084, "b": 3.114, "c": 9.694}, "sites": [["Zr", "2a", 0, 0, 0], ["Ti", "2b", 0.5, 0, 0.2824], ["Ni", "2a", 0, 0, 0.7299], ["Ni", "2b", 0.5, 0, 0.5653]]}}, "notes_on_the_results": {"notes": ["Another structure of this formula, one from Alexandria in space group P2_1/m, lies 33 meV per atom below the crystal. That structure has a formation energy of −0.423 eV per atom and 15.0 Å³ per atom, and is listed with 8 atoms in its primitive cell. On its own mesh of k-points, that structure's gap is zero in r²SCAN.", "No lower state came from starting with parallel or opposed spins."]}, "run_times": {"relaxation_and_ground_state": ["The learned potential PET-OMat, first guess at the structure, which DFT may not use (4 atoms): 13 s on 4 vCPUs (AMD EPYC).", "r²SCAN single point, 11 runs: from 9 s (4 atoms, 540 k-points, spin-polarised, light settings) to 34 s (8 atoms, 280 k-points, spin-polarised, light settings) on 4 vCPUs, summing to 3.7 min.", "r²SCAN relaxation (4 atoms, 576 k-points, 5 steps): 9 s on 4 vCPUs (AMD EPYC 9R45).", "r²SCAN relaxation (4 atoms, 3,600 k-points, 5 steps): 4 s on one H100 GPU.", "r²SCAN single point with band energies (4 atoms, 756 k-points, bands at 532 k-points): 22 s on 4 vCPUs (Intel Xeon 6975P-C).", "Together these used 18 vCPU-minutes and 4 s of an H100."]}}